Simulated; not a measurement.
{"formula": "HfZr2TiN", "space_group": "P4/mmm", "property": "Bader charges", "method": {"name": "r²SCAN, with Bader's analysis of the density", "program": "our DFT code", "known_error": "In our tests on over 100 crystals, our DFT code's and VASP's mean charges of an element differed by 0.01 e in the median, and by about 0.3 e at most, in perchlorates, where our DFT code's match a calculation with all the electrons."}, "notes": ["A Bader charge is not an oxidation state: in a salt it's usually smaller, and in an alloy it also counts how the atoms share the space.", "Our own script averages the atoms' charges, and gives any maximum of the density on a bond between two like atoms of a non-metal or metalloid to those atoms.", "Electrons between the atoms, as in an electride, count as an atom's unless the density has a maximum there.", "The values leave out spin–orbit coupling.", "The remaining notes are on the crystal's structure and ground state.", "r²SCAN can give a metal moments that are too large, or that the real one lacks, and can choose the wrong order."], "values": {"mean_charges_e": {"Hf": 0.44, "Zr": 0.79, "Ti": 0.09, "N": -2.1}, "mean_basin_volumes_Å3": {"Hf": 21.3, "Zr": 18.9, "Ti": 19.0, "N": 12.3}}, "structure": {"cell": {"a": 4.53, "c": 4.399}, "sites": [["Hf", "1a", 0, 0, 0], ["Zr", "2e", 0, 0.5, 0.5], ["Ti", "1c", 0.5, 0.5, 0], ["N", "1b", 0, 0, 0.5]], "relaxed_in": "r²SCAN", "starting_structure": "a calculated one from the Alexandria database"}, "ground_state": {"method": "r²SCAN", "program": "our DFT code", "energy_above_hull_meV_per_atom": 90, "magnetic_order": "antiferromagnetic"}, "run_times": {"this_property": ["Our DFT code, r²SCAN single point with Bader charges (10 atoms, 8×8×8 k-mesh, spin-polarised): 40 s on 16 vCPUs (Intel Xeon)."]}}